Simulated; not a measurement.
{"formula": "K3PaSn2O6", "space_group": "P-3m1", "property": "band gap", "method": {"name": "HSE06, without phonons or spin–orbit coupling, but for the values that name the coupling", "program": "dft", "known_error": "In our three tests on gaps that end in an empty f level, HSE06 without spin–orbit coupling lay 0 to 1.1 eV above the measured optical gap."}, "notes": ["HSE06's band edges were sought on its k-mesh, at points where the ground state's bands lie at or near their edges, and where its own levels pointed to a narrower gap. So a place that symmetry doesn't fix is usually taken from those bands, and is only rough.", "The change that spin–orbit coupling makes to the gap is from HSE06 made self-consistent with it.", "Coordinates of k are in the reciprocal axes of the conventional cell.", "The remaining notes are on the crystal's structure and ground state.", "Few compounds of Pa have been made, so a missing competing phase is likelier than usual."], "values": {"band_gap_eV": 3.2, "gap_type": "indirect", "valence_top_at": "Γ", "conduction_bottom_at": "K", "least_direct_gap_eV": 3.8, "least_direct_gap_at": "near k = (0.25, 0.25, 0.5)", "band_gap_with_spin_orbit_eV": 3.18, "least_direct_gap_with_spin_orbit_eV": 3.77}, "structure": {"cell": {"a": 6.061, "c": 7.185}, "sites": [["K", "1a", 0, 0, 0], ["K", "2d", "1/3", "2/3", 0.3545], ["Pa", "1b", 0, 0, 0.5], ["Sn", "2d", "1/3", "2/3", 0.8302], ["O", "6i", 0.1681, 0.8319, 0.6773]], "relaxed_in": "r²SCAN", "starting_structure": "a calculated one from the Alexandria database"}, "ground_state": {"method": "r²SCAN", "program": "dft", "energy_above_hull_meV_per_atom": 0, "band_gap_eV": 2.73, "band_gap_with_spin_orbit_eV": 2.67, "magnetic_order": "none"}, "run_times": {"this_property": ["HSE06 single point with band energies, 2 runs (12 atoms): 14 s (18 k-points, bands at 1 k-point) and 43 s (4×4×4 k-mesh, bands at 2 k-points) on 16 vCPUs (AMD EPYC).", "HSE06+SOC single point with band energies (12 atoms, 18 k-points, bands at 1 k-point): 62 s on 16 vCPUs (AMD EPYC).", "Together these used 32 vCPU-minutes."]}}